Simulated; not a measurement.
{"formula": "SnSbAsSe", "space_group": "R3m", "property": "band gap", "method": {"name": "HSE06, without phonons or spin–orbit coupling, but for the values that name the coupling", "program": "dft", "known_error": "In our tests on 150 semiconductors to which it gave 1 to 4 eV, HSE06 missed the measured gap by 0.3 eV on average, and was up to about 1 eV too narrow in ionic ones."}, "notes": ["HSE06's band edges were sought on its k-mesh, at points where the ground state's bands lie at or near their edges, and where its own levels pointed to a narrower gap. So a place that symmetry doesn't fix is usually taken from those bands, and is only rough.", "The change that spin–orbit coupling makes to the gap is from HSE06 made self-consistent with it.", "In our tests on 16 gaps under 4 eV, HSE06 with the coupling was 0.2 eV narrower than measured on average, and it can be 1 eV narrower in an ionic crystal.", "Coordinates of k are in the reciprocal axes of the conventional cell."], "values": {"band_gap_eV": 1.33, "gap_type": "indirect", "valence_top_at": "near k = (0.08, 0.08, 0)", "conduction_bottom_at": "near k = (0.36, 0, 0.72)", "least_direct_gap_eV": 1.95, "least_direct_gap_at": "Γ", "band_gap_with_spin_orbit_eV": 1.25, "least_direct_gap_with_spin_orbit_eV": 1.84}, "structure": {"cell": {"a": 3.832, "c": 33.414}, "sites": [["Sn", "3a", 0, 0, 0], ["Sb", "3a", 0, 0, 0.4992], ["As", "3a", 0, 0, 0.1212], ["Se", "3a", 0, 0, 0.6198]], "relaxed_in": "r²SCAN+rVV10", "starting_structure": "a calculated one from the Alexandria database"}, "ground_state": {"method": "r²SCAN+rVV10", "program": "dft", "energy_above_hull_meV_per_atom": 124, "band_gap_eV": 1.0, "band_gap_with_spin_orbit_eV": 0.94, "magnetic_order": "none"}, "run_times": {"this_property": ["HSE06 single point with band energies, 2 runs (4 atoms): 13 s (49 k-points, bands at 2 k-points) and 18 s (98 k-points, bands at 6 k-points) on 16 vCPUs (AMD EPYC).", "HSE06+SOC single point with band energies (4 atoms, 49 k-points, bands at 2 k-points): 77 s on 16 vCPUs (AMD EPYC).", "Together these used 29 vCPU-minutes."]}}